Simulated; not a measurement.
{"formula": "Dy4CrGa12", "space_group": "Im-3m", "property": "Raman spectrum", "method": {"name": "harmonic modes at Γ, from force constants by displacements in r²SCAN", "program": "Our DFT code, with our own scripts for the modes and their symmetries", "known_error": "In our tests on 8 metals, half of 23 measured Raman lines were met within 2.1%, but three were 13 to 15% off."}, "notes": ["The lines' areas aren't calculated.", "Scattering by magnons is left out.", "The k-points can move a metal's low modes far: in our tests a denser mesh raised one by half in one metal, and made a large imaginary one real in another.", "Our tests of these vibrations against measurement had no crystal with a partly filled 4f shell in the core.", "The remaining notes are on the crystal's structure and ground state.", "Dy is calculated as trivalent, with its 4f electrons held in the core, so their moment and levels are left out. Its PAW file is pslibrary's, regenerated with an added f projector that was set by agreement with VASP.", "r²SCAN puts the magnetic metals Cr, Fe and Co too low in energy beside many of their compounds, so one that has been made can seem unstable, most of all where that element is among its competing phases.", "r²SCAN can give a metal moments that are too large, or that the real one lacks, and can choose the wrong order."], "caution": "Some of these results are doubtful; see the notes after them.", "structure": {"cell": {"a": 8.586}, "sites": [["Dy", "8c", 0.25, 0.25, 0.25], ["Cr", "2a", 0, 0, 0], ["Ga", "12d", 0.25, 0, 0.5], ["Ga", "12e", 0.2991, 0, 0]], "relaxed_in": "r²SCAN", "starting_structure": "a measured one from the Crystallography Open Database"}, "values": {"lines_allowed_by_symmetry": 5, "strongest_line_cm-1": null, "strongest_line_percent_of_area": null, "strongest_line_efficiency_1e-9_per_cm_per_sr": null, "total_efficiency_1e-9_per_cm_per_sr": null, "lines": [{"frequency_cm-1": 93, "symmetry": "Eg", "kinetic_energy_and_motion": "Ga 100%"}, {"frequency_cm-1": 123, "symmetry": "T2g", "kinetic_energy_and_motion": "Ga 100%"}, {"frequency_cm-1": 139, "symmetry": "A1g", "kinetic_energy_and_motion": "Ga 100%"}, {"frequency_cm-1": 164, "symmetry": "T2g", "kinetic_energy_and_motion": "Ga 100%"}, {"frequency_cm-1": 179, "symmetry": "Eg", "kinetic_energy_and_motion": "Ga 100%"}], "optical_modes_by_where_symmetry_allows_them": {"Raman": "A1g + 2Eg + 2T2g", "infrared": "6T1u", "neither Raman nor infrared": "A2g + A2u + Eu + 2T1g + 3T2u"}}, "ground_state": {"method": "r²SCAN", "program": "our DFT code", "energy_above_hull_meV_per_atom": 19, "magnetic_order_without_4f_moments": "ferromagnetic", "kind_of_order_is_decided_in_this_method": false}, "notes_on_the_results": {"notes": ["In r²SCAN the crystal has no gap, so any laser would be in resonance.", "A separate calculation of its harmonic spectrum, by frozen waves, found no imaginary mode at its own wavevectors.", "The remaining notes are on the crystal's structure and ground state.", "The magnetic order is undecided, since the lowest states are too close to rank with confidence."]}, "run_times": {"this_property": ["Our DFT code, r²SCAN finite-difference Γ-point phonons with their ground state (17 atoms, 7×7×7 k-mesh, spin-polarised): 10 min on 16 vCPUs (Intel Xeon)."]}}